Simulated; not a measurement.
{"material": "amorphous SiO₂/largely crystalline HfO₂ with an oxide layer of 75% Lu and 25% Pm", "family": "dipole layers between amorphous silica and largely crystalline hafnia", "design": {"dopant": "Pm", "codopant": "Lu", "share": 75}, "added_cations_1e14_per_cm2": {"Lu": 5.44, "Pm": 1.81}, "method": "Learned potentials made this structure. NEP89 quenched the two films, and PET-MAD relaxed them, and then, with every mass set to 25 u, melted the middle of the stack at 5000 K, held it at 3200 K for 4.5 ps, cooled it to 1400 K in 9 ps and then to 100 K, and relaxed it. r²SCAN in our DFT code at 500 eV (PAW, Γ point, dipole correction) then relaxed it for up to 12 steps, towards 0.12 eV/Å. Atoms tagged 0 stayed where the potentials put them, and those tagged 2 moved as one body. The undoped stacks' and crystalline oxides' values were calculated beforehand in our DFT code, with the same PAW files. A threshold shift is the vacuum step of a blank, which is the same stack with a layer of HfO₂, less this stack's. The learned potential is poor for open 4f shells, so it melted La in place of Pm, and only the DFT relaxation tells the two apart. There Pm is trivalent, with its 4f electrons held in the core, so their levels are left out of the gap.", "check_against_measurements": "This method missed its check: for six elements, differences between mean shifts were 0.32 V off, where 0.25 was allowed and predicting no change gives 0.44. That supports a large change's direction, and not its size. The other quantities are unchecked. No measured shift was compared for Lu. No measured shift was compared for Pm.", "limits": "There is no silicon channel, gate metal or fixed charge, and the layer was put at the interface by hand. The potentials have no explicit long-range electrostatics. PET-MAD's energies favour large dipoles more than r²SCAN's do, so it probably exaggerates differences between layers. The slab's free faces can set its gap. The melt's height is fixed by an assumed volume for each oxide, which the added thickness mostly repeats.", "note": "This is one small glass. Its step scatters from glass to glass by 0.6 to 1.2 V, depending on the layer, so only the mean of many is a prediction. A state's shares are as our DFT code divides it among the atoms, and another division would give other shares.", "caution": "Some of these results are doubtful; see the notes after them.", "zero_of_the_shifts": "The blank only adds HfO₂ to HfO₂, which should shift nothing, yet its vacuum step lies 0.26 ± 0.05 V from that of the stack with no layer, for an unknown cause. So the zero of these shifts is unsure by about that much, and those from the blank were mostly more negative than the measured ones.", "threshold_shift_of_all_cells_V": {"mean": -0.288, "standard_error": 0.068, "cells": 128, "mean_from_the_stack_with_no_layer": -0.024}, "r2SCAN": {"vacuum_step_hafnia_less_silica_eV": -2.341, "slab_gap_eV": 3.282, "highest_filled_state_shares": {"Si": 0.03, "O": 0.93, "Hf": 0.0, "Lu": 0.04, "Pm": 0.0}, "lowest_empty_state_shares": {"Si": 0.0, "O": 0.39, "Hf": 0.61, "Lu": 0.0, "Pm": 0.0}, "threshold_shift_V": 0.815, "largest_force_left_eV_per_angstrom": 0.667, "dopants": {"Lu": {"effective_coordination_number": 5.22, "oxygen_bond_angstrom": 2.214, "share_of_its_oxygens_on_Si": 0.58, "share_of_its_oxygens_on_Hf": 0.42}, "Pm": {"effective_coordination_number": 4.96, "oxygen_bond_angstrom": 2.332, "share_of_its_oxygens_on_Si": 0.45, "share_of_its_oxygens_on_Hf": 0.64}}, "Si_O_Si_bridges": 39, "oxygens_on_one_Si": 18, "O_O_bonds": 0}, "structure_from_the_learned_potentials": {"cell_angstrom": [10.5, 10.5, 29.0], "elements": "Si Si O O Si O Si O Si Si O O O O O O Si O O Si O O Si O O O O O Si O O O O Si O O Si Si O O Si O Si Si O O Si Si O O O O O O Si O O O O O O O Si O O Si O Si Si O O Si O O O Hf Hf O Hf Hf O Hf Hf O O O O O O Hf O O O O O O O O O Hf Hf O O O Hf Hf O O O Hf O O O O Hf O Hf O O Hf Hf O Hf Hf Hf Hf O O O O O Hf O Hf O O O O O Hf O O O Hf Lu O O O Lu Lu O Pm Pm O Lu O O Lu O O O O O Lu", "tags": "10101111000111100010000110110000000110011110001110101001110001100001000111221222111212212211122122212112111212222121112212112121112222112121112211111111111111111111", "positions_angstrom": [[8.713, 4.294, 13.273], [3.743, 7.962, 6.191], [9.677, 6.954, 15.18], [6.683, 7.696, 8.086], [9.917, 8.025, 16.406], [1.172, 7.704, 9.579], [6.53, 9.627, 11.863], [2.716, 5.628, 9.215], [7.82, 4.75, 7.244], [2.595, 2.684, 7.52], [5.491, 1.182, 6.357], [7.547, 0.404, 11.847], [2.711, 5.296, 12.262], [5.366, 9.808, 12.942], [6.108, 9.602, 10.276], [7.615, 5.301, 8.762], [2.109, 6.927, 8.5], [10.08, 1.79, 8.357], [6.486, 6.667, 10.556], [6.416, 6.373, 8.97], [4.412, 10.348, 8.319], [3.906, 3.559, 7.84], [4.159, 0.345, 6.783], [3.155, 8.18, 14.949], [9.137, 7.227, 10.536], [9.396, 4.462, 7.08], [1.897, 2.813, 16.264], [4.448, 1.003, 10.753], [6.806, 7.455, 6.474], [1.114, 6.364, 7.368], [6.284, 1.548, 8.854], [2.072, 2.208, 8.957], [2.573, 7.153, 5.339], [4.028, 4.717, 8.96], [5.128, 5.672, 8.308], [0.277, 3.801, 10.12], [10.113, 8.202, 9.653], [6.64, 1.864, 7.288], [7.368, 5.939, 6.218], [10.3, 4.487, 13.521], [0.396, 0.054, 11.694], [8.024, 4.333, 14.741], [8.386, 1.166, 12.991], [9.496, 8.738, 6.546], [3.752, 9.564, 5.891], [1.523, 3.654, 6.847], [2.533, 4.27, 16.323], [0.56, 2.352, 9.527], [4.396, 4.183, 10.435], [0.493, 5.216, 5.151], [7.42, 8.218, 12.373], [6.892, 3.44, 7.011], [8.15, 5.6, 12.402], [9.544, 8.254, 8.107], [1.056, 6.641, 5.776], [9.873, 0.471, 12.907], [10.224, 9.55, 10.578], [0.638, 1.459, 10.917], [3.296, 7.754, 7.755], [2.926, 1.389, 6.63], [8.011, 1.134, 6.891], [8.461, 2.782, 12.667], [3.902, 4.167, 12.019], [10.473, 7.84, 5.594], [5.292, 7.533, 5.858], [9.605, 1.288, 6.863], [10.063, 10.273, 6.481], [5.318, 0.401, 9.575], [0.107, 3.94, 6.143], [7.954, 8.522, 6.004], [10.096, 2.412, 5.754], [7.827, 6.883, 11.451], [3.186, 2.434, 19.855], [0.062, 9.316, 20.012], [1.858, 4.081, 22.032], [8.577, 0.58, 23.414], [6.937, 2.312, 18.384], [4.576, 7.586, 21.838], [3.331, 0.582, 23.424], [5.992, 2.332, 22.313], [2.951, 4.261, 18.007], [6.828, 9.276, 18.043], [6.018, 0.685, 15.446], [9.828, 4.084, 21.828], [0.487, 2.367, 20.163], [9.827, 0.583, 21.832], [4.627, 2.335, 23.79], [3.155, 5.836, 19.95], [4.576, 0.586, 21.836], [0.744, 5.832, 22.314], [6.542, 2.387, 16.362], [5.558, 7.369, 18.04], [5.624, 0.538, 17.947], [9.825, 7.583, 21.829], [1.857, 7.584, 22.034], [1.442, 5.498, 16.299], [9.875, 2.335, 23.788], [7.435, 9.333, 23.838], [7.434, 5.828, 23.843], [4.307, 7.602, 19.692], [5.991, 9.332, 22.316], [0.629, 8.914, 15.829], [5.928, 6.272, 14.992], [2.184, 2.332, 23.849], [9.598, 7.487, 19.8], [9.668, 0.72, 19.686], [2.956, 2.802, 12.292], [2.185, 9.333, 23.848], [0.353, 0.892, 18.093], [3.329, 7.582, 23.425], [7.106, 0.582, 22.022], [4.577, 4.09, 21.838], [1.856, 0.582, 22.035], [2.945, 7.364, 17.939], [0.744, 2.332, 22.317], [5.711, 2.264, 20.085], [4.335, 4.129, 19.749], [5.691, 5.891, 20.228], [9.876, 9.328, 23.788], [8.58, 7.578, 23.415], [9.555, 3.99, 19.718], [7.433, 2.33, 23.837], [4.332, 0.576, 19.607], [1.678, 5.864, 18.477], [0.743, 9.331, 22.317], [7.027, 5.8, 18.554], [7.107, 4.082, 22.023], [8.062, 0.35, 18.522], [6.084, 9.126, 16.045], [3.034, 0.828, 17.989], [7.103, 7.58, 22.03], [3.329, 4.082, 23.424], [9.875, 5.829, 23.785], [8.58, 4.079, 23.413], [0.496, 5.93, 20.148], [7.854, 7.921, 19.125], [4.626, 5.833, 23.8], [5.73, 9.338, 20.002], [2.183, 5.833, 23.844], [1.75, 2.363, 18.337], [10.499, 7.313, 17.857], [8.416, 2.36, 19.932], [4.628, 9.335, 23.794], [5.989, 5.83, 22.321], [3.709, 0.753, 12.634], [7.702, 0.8, 14.404], [3.205, 9.333, 19.753], [7.902, 6.256, 16.829], [7.448, 7.612, 15.061], [1.14, 3.891, 12.011], [0.356, 4.163, 18.186], [1.792, 9.493, 17.792], [1.5, 7.847, 13.849], [1.73, 9.979, 12.435], [4.37, 7.009, 16.129], [5.745, 4.165, 18.304], [5.195, 4.151, 12.942], [5.776, 4.07, 14.892], [3.872, 4.808, 15.646], [8.48, 5.687, 19.961], [8.551, 8.832, 16.659], [4.66, 1.545, 14.443], [8.278, 3.971, 18.002], [9.475, 4.918, 16.26]]}, "structure_after_r2SCAN": {"cell_angstrom": [10.5, 10.5, 29.0], "elements": "Si Si O O Si O Si O Si Si O O O O O O Si O O Si O O Si O O O O O Si O O O O Si O O Si Si O O Si O Si Si O O Si Si O O O O O O Si O O O O O O O Si O O Si O Si Si O O Si O O O Hf Hf O Hf Hf O Hf Hf O O O O O O Hf O O O O O O O O O Hf Hf O O O Hf Hf O O O Hf O O O O Hf O Hf O O Hf Hf O Hf Hf Hf Hf O O O O O Hf O Hf O O O O O Hf O O O Hf Lu O O O Lu Lu O Pm Pm O Lu O O Lu O O O O O Lu", "tags": "10101111000111100010000110110000000110011110001110101001110001100001000111221222111212212211122122212112111212222121112212112121112222112121112211111111111111111111", "positions_angstrom": [[8.826, 4.542, 13.081], [3.743, 7.962, 6.191], [9.724, 7.68, 14.557], [6.683, 7.696, 8.086], [9.993, 8.744, 15.788], [1.211, 7.772, 9.568], [6.761, 9.865, 11.673], [2.724, 5.641, 9.228], [7.82, 4.75, 7.244], [2.595, 2.684, 7.52], [5.491, 1.182, 6.357], [7.679, 0.716, 11.587], [2.672, 5.08, 12.286], [5.783, 9.954, 12.94], [6.264, 9.658, 10.154], [7.615, 5.301, 8.762], [2.109, 6.927, 8.5], [10.08, 1.79, 8.357], [6.477, 6.791, 10.525], [6.416, 6.373, 8.97], [4.412, 10.348, 8.319], [3.906, 3.559, 7.84], [4.159, 0.345, 6.783], [3.309, 8.775, 13.971], [9.24, 7.161, 10.44], [9.396, 4.462, 7.08], [1.938, 3.613, 15.555], [4.478, 0.85, 10.786], [6.806, 7.455, 6.474], [1.114, 6.364, 7.368], [6.284, 1.548, 8.854], [2.072, 2.208, 8.957], [2.573, 7.153, 5.339], [4.028, 4.717, 8.96], [5.128, 5.672, 8.308], [0.332, 3.827, 10.144], [10.14, 8.216, 9.598], [6.64, 1.864, 7.288], [7.368, 5.939, 6.218], [10.35, 4.978, 13.455], [0.266, 0.039, 11.558], [8.088, 4.592, 14.503], [8.488, 1.434, 12.791], [9.496, 8.738, 6.546], [3.752, 9.564, 5.891], [1.523, 3.654, 6.847], [2.596, 5.062, 15.643], [0.563, 2.389, 9.502], [4.4, 4.121, 10.41], [0.493, 5.216, 5.151], [7.689, 8.454, 12.124], [6.892, 3.44, 7.011], [8.09, 5.7, 12.209], [9.544, 8.254, 8.107], [1.056, 6.641, 5.776], [9.845, 0.497, 12.844], [10.046, 9.602, 10.439], [0.567, 1.461, 10.867], [3.296, 7.754, 7.755], [2.926, 1.389, 6.63], [8.011, 1.134, 6.891], [8.916, 3.01, 12.462], [3.846, 3.948, 11.964], [10.473, 7.84, 5.594], [5.292, 7.533, 5.858], [9.605, 1.288, 6.863], [10.063, 10.273, 6.481], [5.334, 0.398, 9.54], [0.107, 3.94, 6.143], [7.954, 8.522, 6.004], [10.096, 2.412, 5.754], [7.881, 7.01, 11.295], [3.186, 3.187, 19.147], [0.104, 10.054, 19.312], [1.843, 4.822, 21.366], [8.562, 1.321, 22.747], [6.931, 3.042, 17.753], [4.561, 8.327, 21.172], [3.316, 1.323, 22.757], [5.977, 3.073, 21.647], [2.938, 5.015, 17.338], [6.86, 9.975, 17.518], [5.855, 1.214, 15.063], [9.813, 4.825, 21.161], [0.505, 3.108, 19.483], [9.812, 1.324, 21.165], [4.612, 3.076, 23.123], [3.153, 6.585, 19.284], [4.562, 1.327, 21.169], [0.729, 6.573, 21.647], [6.271, 3.056, 15.834], [5.569, 8.071, 17.485], [5.584, 1.177, 17.355], [9.81, 8.324, 21.162], [1.842, 8.325, 21.367], [1.488, 6.29, 15.585], [9.86, 3.076, 23.121], [7.42, 10.074, 23.171], [7.419, 6.569, 23.176], [4.292, 8.336, 19.047], [5.976, 10.073, 21.649], [0.843, 9.472, 15.321], [6.044, 7.038, 14.36], [2.169, 3.074, 23.182], [9.624, 8.188, 19.146], [9.666, 1.476, 19.018], [2.91, 2.583, 12.153], [2.17, 10.074, 23.182], [0.319, 1.653, 17.408], [3.314, 8.323, 22.759], [7.091, 1.323, 21.356], [4.562, 4.831, 21.172], [1.842, 1.323, 21.369], [2.936, 8.168, 17.272], [0.729, 3.073, 21.651], [5.699, 3.021, 19.418], [4.341, 4.885, 19.064], [5.686, 6.597, 19.593], [9.861, 10.07, 23.122], [8.565, 8.32, 22.748], [9.568, 4.709, 19.052], [7.418, 3.071, 23.17], [4.284, 1.309, 18.954], [1.704, 6.63, 17.813], [0.728, 10.072, 21.65], [7.036, 6.542, 17.91], [7.092, 4.823, 21.357], [8.04, 1.114, 17.89], [6.048, 9.711, 15.634], [2.975, 1.508, 17.353], [7.088, 8.321, 21.363], [3.314, 4.823, 22.758], [9.86, 6.571, 23.118], [8.565, 4.821, 22.746], [0.53, 6.651, 19.498], [7.861, 8.638, 18.579], [4.611, 6.574, 23.133], [5.729, 10.067, 19.406], [2.168, 6.574, 23.178], [1.764, 3.082, 17.606], [10.508, 7.973, 17.24], [8.429, 3.086, 19.333], [4.613, 10.076, 23.128], [5.974, 6.571, 21.654], [3.599, 0.387, 12.604], [7.671, 1.32, 14.144], [3.191, 10.07, 19.142], [7.932, 6.981, 16.214], [7.473, 8.481, 14.419], [1.062, 3.711, 12.107], [0.357, 4.928, 17.49], [1.685, 10.22, 17.334], [1.463, 7.892, 13.494], [1.569, 9.821, 12.163], [4.484, 7.929, 15.434], [5.728, 4.945, 17.612], [5.137, 3.979, 12.916], [5.904, 4.874, 14.609], [3.94, 5.709, 15.096], [8.515, 6.406, 19.305], [8.66, 9.58, 16.085], [4.168, 1.368, 14.336], [8.26, 4.652, 17.392], [9.56, 5.632, 15.682]]}, "notes_on_the_results": {"known_limit": "Where our DFT code holds a lanthanide's 4f shell in the core, it uses pslibrary's PAW files with an added f projector. That projector was set by agreement with VASP, so a repeat in VASP isn't wholly independent. "}, "run_times": ["melt and quench of 2 cells with the learned potential PET-MAD, 64 runs (164 atoms): 2,552 to 5,030 s each on 4 vCPUs (AMD EPYC, Intel Xeon).", "r²SCAN relaxation in our DFT code, 128 runs (164 atoms): 147 to 1,136 s each on 16 vCPUs (AMD EPYC, Intel Xeon).", "HSE06 single point in our DFT code, 4 runs (164 atoms): 464 to 1,301 s each on 16 vCPUs (AMD EPYC, Intel Xeon)."]}